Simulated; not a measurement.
{"material": "amorphous Hf₀.₉Ti₀.₁O₂ on monolayer MoS₂", "family": "amorphous insulators on monolayer channels", "design": {"channel": "MoS2", "host": "Hf", "guest": "Ti", "share": 0.1, "nitrogen": 0}, "what": "one periodic stack of amorphous Hf₀.₉Ti₀.₁O₂ and monolayer MoS₂, with two interfaces", "formula": "Hf33Mo12Ti4H8O78S24", "method": "A stack is periodic, with one perfect trigonal prismatic sheet of 12 formula units between the two faces of a film of the insulator. The film was melted and quenched alone by the learned potential PET-MAD, with every mass set to 25 u, and four hydrogens on each face, which extra anions balance (two H₂O in an oxide). Restraints kept it within 21 Å, the anions apart, and each hydrogen on an anion near its face. That potential, with D3's dispersion, laid the sheet on the film and set the stack's height. Then r²SCAN+rVV10 relaxed its atoms for up to about eight steps at Γ, and r²SCAN at one other k-point lined up the sheet and the film's middle by the potentials at their atoms. The insulator's edges are medians over 6 cells of the glass alone, which PET-MAD quenched and r²SCAN relaxed. They are from PBE0 with 1/ε∞ of exact exchange, in one snapshot of PET-MAD's zero-point and 300 K vibrations. The sheet is cut from the 2H crystal, as r²SCAN+rVV10 relaxes that. Its edges are the free sheet's in HSE06, each moved as spin–orbit coupling moves r²SCAN's. The code is our DFT code, but for the crystal, the spin–orbit shifts and the glass's ε∞, which are VASP's.", "check_against_measurements": {"summary": "This method failed its check, against 20 barriers for holes by photoemission on MoS₂ and WS₂ of one or more layers. A change of insulator was 1.31 eV off (root mean square), where 0.5 was allowed and predicting no change gives 1.28. The values were 1.0 eV off, and the worst, one each of TiO₂ and ZnO, 2.5 eV. Three changes of channel on silica were 0.95 eV off, against 0.57. Six conduction edges by internal photoemission were from 0.4 eV too low to 1.4 eV too high. These figures are from before hydrogen was tethered to the anions in the melt. The channel's gap, which the barrier for electrons subtracts, is unchecked, as are the density, the permittivity and the bonds.", "properties": {}}, "caveats": ["The barriers rest on the dipoles of the film's faces, which the potential and the assumed amount of hydrogen set, and the standard errors leave that out. The potential feels no long-range field, and nothing keeps a film unpolarised. So a stack's barriers are for the film's middle, between faces whose own can differ by 2 eV. An insulator that is grown on a sheet may meet it quite differently, and its screening of the sheet's gap isn't included.", "A stack has a gap if r²SCAN gives it over 0.3 eV at its one k-point. The others are averaged in, and the mean is unsound if they are the majority.", "By our own rule, a cell is partly crystallised if its cations' strongest Bragg peak is over half a perfect crystal's. Glassy ones have 0.15 to 0.4 of it, and some lie between.", "The hybrid's gaps of these glasses can miss those of real films by about 2 eV either way. Silica's is 9.9 eV against a measured 8.9 (Afanas'ev and Stesmans, 2000).", "The quick quench leaves defects in some films, such as molecules of water, or silicon with under four anions."], "against_photoemission": "This very pair wasn't compared. In the check's HfO₂ on multilayer MoS₂, the barrier for holes is 0.19 eV above the median of 2 series of measurements (whose values span 0.2 eV). This design may miss by another amount.", "this_stack": {"electron_barrier_ev": 1.984, "hole_barrier_ev": 1.751, "r2scan_gap_at_one_k_point_ev": 2.125}, "mean_of_all_stacks": {"electron_barrier_ev": 1.972, "hole_barrier_ev": 1.765, "percent_with_a_gap": 100.0}, "partly_crystallised": false, "strongest_bragg_peak_of_the_cations": 0.282, "closest_pair_across_without_hydrogen": {"atoms": "S–O", "angstrom": 2.88}, "hydrogens_on_no_anion": 0, "oxygens_with_two_or_more_hydrogens": 0, "quench_ps": 13.8, "structure_from_learned_potential": {"lattice_angstrom": [[11.0, 0.0, 0.0], [-5.5, 9.526, 0.0], [0.0, 0.0, 23.109]], "sites_fractional": [["Mo", 0.1658, 0.661, 0.0711], ["S", 0.8341, 0.3291, 0.0038], ["S", 0.8321, 0.3262, 0.1385], ["Mo", 0.3323, 0.9937, 0.071], ["S", 0.9989, 0.6609, 0.0042], ["S", 0.0006, 0.6621, 0.1391], ["Mo", 0.1666, 0.1609, 0.0715], ["S", 0.8334, 0.8266, 0.0038], ["S", 0.8338, 0.829, 0.1387], ["Mo", 0.3326, 0.4936, 0.0713], ["S", 0.0013, 0.1618, 0.0036], ["S", 0.9995, 0.1606, 0.1386], ["Mo", 0.4979, 0.826, 0.07], ["S", 0.1662, 0.4942, 0.0039], ["S", 0.1662, 0.4947, 0.1385], ["Mo", 0.4969, 0.3256, 0.0722], ["S", 0.1658, 0.9942, 0.004], ["S", 0.1667, 0.9946, 0.1388], ["Mo", 0.6661, 0.662, 0.0718], ["S", 0.3326, 0.3273, 0.0043], ["S", 0.3318, 0.3276, 0.1391], ["Mo", 0.8353, 0.9942, 0.0702], ["S", 0.4993, 0.6591, 0.0034], ["S", 0.4984, 0.6615, 0.1386], ["Mo", 0.6659, 0.1612, 0.0702], ["S", 0.3312, 0.8271, 0.0033], ["S", 0.3328, 0.8275, 0.1381], ["Mo", 0.8343, 0.4947, 0.0721], ["S", 0.4983, 0.1611, 0.0038], ["S", 0.4994, 0.1598, 0.1383], ["Mo", 0.9997, 0.8276, 0.0715], ["S", 0.6649, 0.4923, 0.0069], ["S", 0.6658, 0.4945, 0.1392], ["Mo", 0.9999, 0.3273, 0.0712], ["S", 0.6669, 0.9941, 0.0029], ["S", 0.6682, 0.9934, 0.1353], ["O", 0.0445, 0.8869, 0.5172], ["O", 0.0683, 0.8443, 0.6385], ["Hf", 0.6366, 0.6179, 0.3565], ["O", 0.576, 0.2075, 0.5418], ["O", 0.589, 0.4151, 0.6376], ["Hf", 0.7225, 0.4338, 0.7055], ["O", 0.4254, 0.1247, 0.2861], ["Hf", 0.9337, 0.3108, 0.5896], ["O", 0.8523, 0.3921, 0.5267], ["O", 0.8404, 0.4268, 0.6313], ["Hf", 0.0712, 0.1274, 0.6906], ["O", 0.4052, 0.5172, 0.6678], ["Hf", 0.2302, 0.0421, 0.3208], ["O", 0.7003, 0.0406, 0.4524], ["O", 0.1672, 0.3455, 0.7228], ["O", 0.631, 0.5, 0.7594], ["O", 0.9414, 0.2252, 0.6673], ["O", 0.3622, 0.1656, 0.3892], ["Hf", 0.9951, 0.7397, 0.3517], ["O", 0.5566, 0.9991, 0.2539], ["Hf", 0.5733, 0.8664, 0.3092], ["O", 0.3518, 0.4996, 0.5549], ["O", 0.604, 0.2764, 0.4337], ["O", 0.8181, 0.9039, 0.4969], ["O", 0.7438, 0.0716, 0.7511], ["Hf", 0.8181, 0.9626, 0.4103], ["O", 0.3046, 0.019, 0.5016], ["O", 0.3066, 0.6239, 0.7552], ["Hf", 0.8054, 0.9609, 0.5797], ["Hf", 0.1781, 0.0183, 0.5783], ["Ti", 0.5138, 0.88, 0.4501], ["O", 0.6425, 0.7337, 0.2912], ["Hf", 0.3124, 0.6673, 0.5407], ["O", 0.0901, 0.4048, 0.8239], ["O", 0.1561, 0.9134, 0.3922], ["Hf", 0.2649, 0.6026, 0.3738], ["O", 0.4526, 0.5922, 0.8328], ["O", 0.9579, 0.5696, 0.8551], ["Hf", 0.2726, 0.4265, 0.7996], ["Hf", 0.464, 0.7902, 0.8052], ["Hf", 0.1146, 0.3172, 0.4517], ["O", 0.7546, 0.1254, 0.5615], ["O", 0.6358, 0.9374, 0.6334], ["Hf", 0.5613, 0.7284, 0.6551], ["Hf", 0.2493, 0.8984, 0.6974], ["Ti", 0.8049, 0.9422, 0.772], ["O", 0.3146, 0.776, 0.4334], ["O", 0.3749, 0.7227, 0.311], ["O", 0.6989, 0.2634, 0.3283], ["O", 0.2916, 0.7382, 0.8487], ["O", 0.7044, 0.7565, 0.5978], ["Hf", 0.1125, 0.6175, 0.8052], ["O", 0.528, 0.4162, 0.5263], ["Hf", 0.4082, 0.2159, 0.4759], ["Ti", 0.5382, 0.262, 0.3485], ["O", 0.3013, 0.2707, 0.8189], ["Hf", 0.4522, 0.526, 0.473], ["O", 0.0172, 0.1324, 0.4045], ["O", 0.3, 0.3223, 0.4529], ["O", 0.6765, 0.8549, 0.8347], ["O", 0.383, 0.7131, 0.6226], ["O", 0.8741, 0.6342, 0.6895], ["Hf", 0.7366, 0.2295, 0.4758], ["Hf", 0.6977, 0.4206, 0.5658], ["O", 0.6082, 0.772, 0.7382], ["O", 0.6573, 0.6004, 0.4482], ["O", 0.1405, 0.9994, 0.7266], ["O", 0.9748, 0.6801, 0.4434], ["Hf", 0.2245, 0.5435, 0.6772], ["O", 0.8126, 0.0368, 0.3285], ["O", 0.0814, 0.6089, 0.3504], ["O", 0.1558, 0.7186, 0.5435], ["Hf", 0.0129, 0.6426, 0.6143], ["O", 0.8152, 0.555, 0.3407], ["O", 0.9456, 0.3269, 0.278], ["O", 0.5914, 0.1778, 0.6746], ["Hf", 0.0132, 0.1992, 0.3218], ["O", 0.8801, 0.9239, 0.6981], ["O", 0.8459, 0.6234, 0.5568], ["O", 0.4658, 0.9091, 0.5281], ["Hf", 0.1732, 0.831, 0.4683], ["Hf", 0.9451, 0.2882, 0.7546], ["O", 0.1801, 0.706, 0.6682], ["O", 0.1311, 0.3892, 0.3615], ["O", 0.4325, 0.5598, 0.3865], ["O", 0.09, 0.8615, 0.2854], ["O", 0.858, 0.7955, 0.7901], ["O", 0.8534, 0.8034, 0.388], ["O", 0.9781, 0.1169, 0.776], ["O", 0.1002, 0.7725, 0.7618], ["Hf", 0.5424, 0.0436, 0.5986], ["Ti", 0.9629, 0.8118, 0.7251], ["Hf", 0.3941, 0.3742, 0.6065], ["O", 0.0346, 0.4882, 0.7273], ["Hf", 0.8909, 0.4177, 0.3474], ["Hf", 0.5966, 0.1123, 0.7543], ["O", 0.0072, 0.0492, 0.6042], ["O", 0.5141, 0.98, 0.3728], ["O", 0.2898, 0.2122, 0.5481], ["Hf", 0.6548, 0.6455, 0.8161], ["O", 0.6126, 0.8186, 0.3945], ["O", 0.7238, 0.5928, 0.8828], ["O", 0.9001, 0.3235, 0.4195], ["O", 0.3404, 0.9971, 0.6205], ["O", 0.7635, 0.3163, 0.7641], ["O", 0.5431, 0.4179, 0.3295], ["O", 0.4231, 0.9167, 0.737], ["O", 0.0171, 0.257, 0.5255], ["O", 0.1105, 0.501, 0.6001], ["O", 0.5352, 0.0113, 0.8364], ["O", 0.4932, 0.7215, 0.4922], ["O", 0.1442, 0.1495, 0.2913], ["O", 0.2285, 0.5269, 0.4645], ["Hf", 0.8498, 0.7328, 0.4859], ["O", 0.2575, 0.2057, 0.6522], ["H", 0.8655, 0.2787, 0.2526], ["H", 0.4761, 0.0746, 0.2704], ["H", 0.5921, 0.0223, 0.215], ["H", 0.5986, 0.0711, 0.3685], ["H", 0.4602, 0.0007, 0.8614], ["H", 0.6872, 0.5492, 0.9199], ["H", 0.24, 0.1708, 0.8144], ["H", 0.8781, 0.5774, 0.8684]]}, "structure_after_r2scan": {"lattice_angstrom": [[11.0, 0.0, 0.0], [-5.5, 9.526, 0.0], [0.0, 0.0, 23.109]], "sites_fractional": [["Mo", 0.1808, 0.6346, 0.0777], ["S", 0.848, 0.3019, 0.0098], ["S", 0.8465, 0.3001, 0.1444], ["Mo", 0.3474, 0.9673, 0.0776], ["S", 0.0144, 0.6348, 0.0102], ["S", 0.0145, 0.6346, 0.1458], ["Mo", 0.1811, 0.1348, 0.0777], ["S", 0.848, 0.8006, 0.0099], ["S", 0.8477, 0.8019, 0.1456], ["Mo", 0.3476, 0.4678, 0.0776], ["S", 0.0152, 0.1349, 0.0097], ["S", 0.0138, 0.1343, 0.1451], ["Mo", 0.5136, 0.8005, 0.0773], ["S", 0.1812, 0.4682, 0.0099], ["S", 0.1808, 0.4677, 0.1453], ["Mo", 0.5137, 0.301, 0.0777], ["S", 0.1804, 0.9674, 0.0102], ["S", 0.1813, 0.9682, 0.1453], ["Mo", 0.681, 0.6353, 0.0779], ["S", 0.3474, 0.3012, 0.01], ["S", 0.3475, 0.3013, 0.1455], ["Mo", 0.8483, 0.9677, 0.077], ["S", 0.5142, 0.6341, 0.0099], ["S", 0.5137, 0.6346, 0.1453], ["Mo", 0.6805, 0.1339, 0.0769], ["S", 0.347, 0.8008, 0.0098], ["S", 0.3478, 0.8012, 0.1455], ["Mo", 0.8481, 0.4686, 0.0778], ["S", 0.5134, 0.1342, 0.0097], ["S", 0.5143, 0.1346, 0.1444], ["Mo", 0.0141, 0.8009, 0.0781], ["S", 0.6808, 0.4678, 0.0109], ["S", 0.6808, 0.4681, 0.1455], ["Mo", 0.0146, 0.3012, 0.0773], ["S", 0.6808, 0.9672, 0.0093], ["S", 0.682, 0.967, 0.1437], ["O", 0.0402, 0.8938, 0.5144], ["O", 0.0634, 0.8519, 0.636], ["Hf", 0.6332, 0.6274, 0.3549], ["O", 0.5717, 0.214, 0.5382], ["O", 0.5851, 0.4217, 0.6362], ["Hf", 0.7197, 0.4437, 0.7033], ["O", 0.4189, 0.1312, 0.2832], ["Hf", 0.9282, 0.3177, 0.587], ["O", 0.8476, 0.3986, 0.5239], ["O", 0.8363, 0.4337, 0.6287], ["Hf", 0.0663, 0.1358, 0.6883], ["O", 0.3997, 0.5242, 0.6663], ["Hf", 0.2246, 0.048, 0.3188], ["O", 0.695, 0.046, 0.4511], ["O", 0.1616, 0.3529, 0.7217], ["O", 0.6288, 0.5105, 0.7575], ["O", 0.9376, 0.2336, 0.6651], ["O", 0.3588, 0.1706, 0.3874], ["Hf", 0.9904, 0.7457, 0.3491], ["O", 0.579, 0.0164, 0.2508], ["Hf", 0.569, 0.8722, 0.308], ["O", 0.3469, 0.5047, 0.553], ["O", 0.6026, 0.2855, 0.4303], ["O", 0.8129, 0.9093, 0.4959], ["O", 0.7374, 0.0775, 0.7477], ["Hf", 0.8139, 0.9697, 0.4094], ["O", 0.2995, 0.0255, 0.499], ["O", 0.2977, 0.6316, 0.7531], ["Hf", 0.7997, 0.9658, 0.5784], ["Hf", 0.1732, 0.0251, 0.5755], ["Ti", 0.5086, 0.8859, 0.449], ["O", 0.6396, 0.7422, 0.2891], ["Hf", 0.3047, 0.6703, 0.5391], ["O", 0.0824, 0.4137, 0.8218], ["O", 0.1505, 0.9195, 0.3897], ["Hf", 0.2583, 0.6088, 0.3714], ["O", 0.4459, 0.5991, 0.8295], ["O", 0.9466, 0.5799, 0.8505], ["Hf", 0.2639, 0.4338, 0.7983], ["Hf", 0.456, 0.7974, 0.8033], ["Hf", 0.1157, 0.3231, 0.4496], ["O", 0.7501, 0.1322, 0.5603], ["O", 0.6274, 0.9416, 0.6307], ["Hf", 0.5559, 0.7358, 0.6537], ["Hf", 0.2437, 0.9039, 0.6947], ["Ti", 0.798, 0.9488, 0.7702], ["O", 0.3093, 0.7801, 0.431], ["O", 0.3694, 0.7311, 0.3085], ["O", 0.6892, 0.2693, 0.3214], ["O", 0.2839, 0.7433, 0.847], ["O", 0.7009, 0.7623, 0.5977], ["Hf", 0.1044, 0.6235, 0.8032], ["O", 0.5255, 0.4246, 0.5245], ["Hf", 0.4063, 0.2224, 0.4744], ["Ti", 0.533, 0.272, 0.3466], ["O", 0.2808, 0.2736, 0.822], ["Hf", 0.4495, 0.5343, 0.4711], ["O", 0.013, 0.1377, 0.4035], ["O", 0.2998, 0.3292, 0.4513], ["O", 0.6695, 0.8616, 0.8328], ["O", 0.3765, 0.718, 0.6205], ["O", 0.8702, 0.6429, 0.6868], ["Hf", 0.7343, 0.2371, 0.4723], ["Hf", 0.693, 0.4265, 0.5638], ["O", 0.6014, 0.7782, 0.7368], ["O", 0.6535, 0.6074, 0.4461], ["O", 0.1335, 0.0053, 0.7238], ["O", 0.9714, 0.6864, 0.4409], ["Hf", 0.2187, 0.5502, 0.6751], ["O", 0.8074, 0.0463, 0.3286], ["O", 0.073, 0.6117, 0.3477], ["O", 0.151, 0.7259, 0.5415], ["Hf", 0.008, 0.6506, 0.6116], ["O", 0.807, 0.5628, 0.338], ["O", 0.9506, 0.3408, 0.2767], ["O", 0.5874, 0.1828, 0.6711], ["Hf", 0.0083, 0.2062, 0.3211], ["O", 0.8734, 0.9309, 0.6961], ["O", 0.8401, 0.6291, 0.5541], ["O", 0.4591, 0.916, 0.5254], ["Hf", 0.1696, 0.8376, 0.4656], ["Hf", 0.9372, 0.2943, 0.752], ["O", 0.174, 0.7123, 0.6657], ["O", 0.1312, 0.3941, 0.3613], ["O", 0.4285, 0.5692, 0.3853], ["O", 0.0878, 0.8674, 0.2828], ["O", 0.8519, 0.8033, 0.7885], ["O", 0.8501, 0.8111, 0.3864], ["O", 0.9711, 0.124, 0.7741], ["O", 0.0951, 0.7793, 0.759], ["Hf", 0.5373, 0.0509, 0.5957], ["Ti", 0.9578, 0.82, 0.7233], ["Hf", 0.391, 0.3822, 0.605], ["O", 0.0261, 0.4947, 0.7249], ["Hf", 0.879, 0.4227, 0.3426], ["Hf", 0.5915, 0.1195, 0.7512], ["O", 0.0024, 0.0566, 0.602], ["O", 0.507, 0.9856, 0.3723], ["O", 0.2885, 0.2194, 0.5467], ["Hf", 0.6489, 0.6533, 0.8151], ["O", 0.6096, 0.8249, 0.3924], ["O", 0.7056, 0.5921, 0.8833], ["O", 0.8892, 0.3272, 0.4135], ["O", 0.3354, 0.0046, 0.6183], ["O", 0.7568, 0.3224, 0.7615], ["O", 0.5345, 0.426, 0.3279], ["O", 0.4177, 0.9224, 0.7344], ["O", 0.0098, 0.265, 0.5217], ["O", 0.1068, 0.5074, 0.5975], ["O", 0.5305, 0.0207, 0.8333], ["O", 0.4887, 0.7284, 0.4916], ["O", 0.1357, 0.1532, 0.2897], ["O", 0.225, 0.5324, 0.4625], ["Hf", 0.847, 0.7394, 0.4834], ["O", 0.252, 0.2152, 0.6505], ["H", 0.9084, 0.3239, 0.2382], ["H", 0.4741, 0.0883, 0.2686], ["H", 0.6662, 0.1005, 0.2421], ["H", 0.5904, 0.0766, 0.3665], ["H", 0.4708, 0.0187, 0.8641], ["H", 0.6732, 0.5392, 0.9185], ["H", 0.2152, 0.1744, 0.8208], ["H", 0.866, 0.5816, 0.8666]]}, "definitions": "The barrier for holes is the channel's valence edge less the insulator's, and that for electrons is the insulator's conduction edge less the channel's. By our own rule, the glass's valence edge passes over one filled level for every 20 anions, which in oxides usually puts it 0.2 to 0.7 eV under the highest, and with nitrogen can put it further. Its conduction edge passes over up to as many empty levels that are spread over fewer than ten atoms.", "run_times": ["r²SCAN and HSE06 on the channel in our DFT code, 2 runs (3 to 12 atoms): 8 to 30 s each on 16 vCPUs (AMD EPYC, Intel Xeon).", "melt, quench and vibrations of the glass with PET-MAD, 6 runs (99 atoms): 1,401 to 1,451 s each on 4 vCPUs (AMD EPYC).", "r²SCAN relaxation of the glass in our DFT code, 6 runs (99 atoms): 182 to 562 s each on 16 vCPUs (AMD EPYC).", "levels of the glass in our DFT code, once with HSE06 and twice with dielectric-dependent PBE0, 6 runs (99 atoms): 435 to 839 s each on 16 vCPUs (AMD EPYC, Intel Xeon).", "melt and quench of the film with PET-MAD, 16 runs (123 atoms): 1,902 to 2,553 s each on 4 vCPUs (AMD EPYC).", "relaxation of the sheet on the film with PET-MAD and D3, 16 runs (159 atoms): 427 to 635 s each on 4 vCPUs (AMD EPYC).", "r²SCAN+rVV10 relaxation of the stack in our DFT code, 16 runs (159 atoms): 98 to 175 s each on 16 vCPUs (AMD EPYC, Intel Xeon)."]}